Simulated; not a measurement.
{"formula": "Ba2Au3Ga", "space_group": "Fmmm", "property": "relaxed structure and formation energy", "method": {"name": "r²SCAN", "program": "dft", "known_error": "On alloys and other crystals with few anions or none in our tests, it missed measured formation enthalpies by 0.05 eV per atom and volumes by 1.5% on average. Its competing phases and elements may have used any of our builds. Put on one zero, their energies agreed within 0.13 meV per atom in nine of ten, but about one magnetic run in fifty ended in another state."}, "notes": ["A learned potential took the relaxation's first steps, and DFT finished it. No distortion of lower symmetry was looked for, except any that an order of spins or orbitals brings, so the crystal may be unstable against one.", "The values with spin–orbit coupling rest on a further run, with no atom moved. All the others leave it out.", "The hull is built from a list of measured and predicted phases of these elements, in the same method. Most of those were relaxed by a learned potential and then loosely by DFT, which in a few left the potential's cell as it was.", "In our tests the cohesive energies of 22 transition metals missed by 0.4 eV per atom on average, and a compound carries its elements' errors in proportion.", "The states at the Fermi level are averaged over about 0.1 eV.", "A label such as Ba1 counts that element's sites, in the structure's order.", "The formation energy is relative to bcc Ba, fcc Au and α-Ga."], "structure": {"cell": {"a": 8.865, "b": 9.476, "c": 16.211}, "sites": [["Ba", "8f", 0.25, 0.25, 0.25], ["Ba", "8g", 0.2408, 0, 0], ["Au", "8i", 0, 0, 0.1734], ["Au", "16m", 0, 0.2361, 0.413], ["Ga", "8i", 0, 0, 0.3335]], "relaxed_in": "r²SCAN", "before_relaxation": {"source": "a calculated one from the Alexandria database", "space_group": "Fmmm", "cell": {"a": 8.899, "b": 9.598, "c": 16.432}, "sites": [["Ba", "8f", 0.25, 0.25, 0.25], ["Ba", "8g", 0.2405, 0, 0], ["Au", "8i", 0, 0, 0.1731], ["Au", "16m", 0, 0.2365, 0.4131], ["Ga", "8i", 0, 0, 0.3335]]}}, "values": {"formation_energy_eV_per_atom": -0.733, "energy_above_hull_meV_per_atom": 44, "cohesive_energy_eV_per_atom": 3.6, "band_gap_eV": 0.0, "states_at_fermi_level_per_eV_per_atom": 0.66, "unenhanced_sommerfeld_coefficient_mJ_per_K2_per_mol_of_atoms": 1.55, "density_g_per_cm3": 9.12, "volume_Å3_per_atom": 28.37, "magnetic_order": "none", "formation_energy_with_spin_orbit_eV_per_atom": -0.734, "band_gap_with_spin_orbit_eV": 0.0, "states_at_fermi_level_with_spin_orbit_per_eV_per_atom": 0.63, "dimensions_of_bonding": 3, "is_polar": false, "nearest_neighbours_Å": {"Au–Ga": 2.58, "Ba–Au": 3.45}, "neighbours": {"Ba1": "8 Au (4 at 3.45 and 4 at 3.47 Å) and 4 Ga at 3.52 Å", "Ba2": "10 Au (4 at 3.50, 2 at 3.53 and 4 at 3.58 Å) and 2 Ga at 3.54 Å", "Au1": "1 Ga at 2.60 Å, 2 Au at 2.87 Å and 6 Ba (4 at 3.47 and 2 at 3.53 Å)", "Au2": "1 Ga at 2.58 Å, 2 Au at 2.82 and 2.87 Å and 6 Ba (2 at 3.45, 2 at 3.50 and 2 at 3.58 Å)", "Ga": "3 Au (2 at 2.58 and 1 at 2.60 Å) and 6 Ba (4 at 3.52 and 2 at 3.54 Å)"}, "lowest_mixture_of_other_formulas": [{"formula": "BaAu2", "space_group": "P6/mmm", "share_of_atoms": 0.5, "formation_energy_eV_per_atom": -0.816, "structure_is_from": "the Materials Project"}, {"formula": "BaAuGa", "space_group": "P2_13", "share_of_atoms": 0.5, "formation_energy_eV_per_atom": -0.738, "structure_is_from": "OQMD"}], "energy_above_that_mixture_meV_per_atom": 44}, "notes_on_the_results": {"notes": ["Another structure of this formula, one from Alexandria in space group Pmm2, lies 15 meV per atom below the crystal. That structure has a formation energy of −0.748 eV per atom and 28.3 Å³ per atom, and is listed with 6 atoms in its primitive cell. On its own mesh of k-points, that structure's gap is zero in r²SCAN.", "No lower state came from starting with parallel spins."]}, "run_times": {"relaxation_and_ground_state": ["The learned potential PET-MAD, first guess at the structure, which DFT may not use (12 atoms): 10 s on 4 vCPUs (AMD EPYC).", "r²SCAN single point, 2 runs (12 atoms): 33 s (128 k-points, light settings) and 34 s (32 k-points, spin-polarised) on 4 vCPUs (Intel Xeon).", "r²SCAN single point, 3 runs (12 atoms): from 6 s (256 k-points) to 16 s (128 k-points, spin-polarised, light settings) on 16 vCPUs, summing to 31 s.", "r²SCAN relaxation (12 atoms, 128 k-points, 5 steps): 17 s on 16 vCPUs (Intel Xeon).", "r²SCAN single point with band energies (12 atoms, 147 k-points, bands at 110 k-points): 14 s on 16 vCPUs (AMD EPYC).", "r²SCAN single point with density of states (12 atoms, 63 k-points, 504-point k-mesh for the density of states): 22 s on 16 vCPUs (Intel Xeon).", "r²SCAN+SOC single point with density of states (12 atoms, 63 k-points, 504-point k-mesh for the density of states): 68 s on 16 vCPUs (Intel Xeon).", "Together these used 46 vCPU-minutes."]}}